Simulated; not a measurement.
{"formula": "SrAg3Ge", "space_group": "P4/nmm", "property": "optical response and colour of a metal", "method": {"name": "r²SCAN", "program": "dft", "known_error": "In our tests on 21 metals, its reflectance near 633 nm missed the measured one by 4 percentage points in the median, but by 19 to 28 in copper, TiN and AuAl₂, and in an earlier test by 38 in VN."}, "notes": ["The spectrum is that of independent particles, without local fields or spin–orbit coupling. The free electrons' damping isn't calculated, but taken as 0.1 eV. The transitions between bands are smeared by 0.1 eV, and their lifetimes, which would smooth peaks and dips, are left out.", "A reflectance is a flat surface's at normal incidence, and the colour is that of its mirror reflection in daylight. They and ε are means over polarisations. The film is free-standing and has that mean ε, and the sunlight is AM1.5G. The sphere is far smaller than the wavelength, and a value for a range is a mean over photon energy. The dip is the lowest clear local minimum from 390 to 750 nm, and its place is only rough.", "r²SCAN puts the filled d bands of Ag too high, so any transitions from them begin too low, in a true metal by some tenths of an eV.", "The lowest plasmon is taken as the first energy at which ε₁ rises through zero with an ε₂ under 2, or under 5 if that zero is sharp. The strongest peak of energy loss can lie far higher. Over 8 eV ε₁ often grazes zero, so the plasmon can be many eV wide, and another zero could have counted. Its energy hasn't been tested against measurement."], "structure": {"origin_choice": 2, "cell": {"a": 6.155, "c": 5.88}, "sites": [["Sr", "2a", 0.75, 0.25, 0], ["Ag", "2c", 0.25, 0.25, 0.1958], ["Ag", "4e", 0, 0, 0.5], ["Ge", "2c", 0.25, 0.25, 0.7533]], "relaxed_in": "r²SCAN", "starting_structure": "a guess, made by putting other elements into another crystal's structure, and relaxing or resizing it with learned potentials"}, "values": {"unscreened_plasma_energy_of_free_electrons_eV": 4.18, "least_unscreened_plasma_energy_over_polarisations_eV": 3.5, "polarisation_of_plasmon_and_onset": "along c", "lowest_plasmon_eV": 8.61, "interband_onset_eV": null, "reflectance_percent": {"450 nm": 64, "550 nm": 67, "633 nm": 61, "650 nm": 59}, "permittivity_at_633_nm": {"ε1": -4.3, "ε2": 26}, "dip_in_reflectance": {"wavelength_nm": 690, "reflectance_percent": 57}, "interband_ε2": {"0.5 eV": 30, "0.75 eV": 21, "1 eV": 24, "1.25 eV": 28, "1.5 eV": 24, "2 eV": 26, "3 eV": 6.4, "5 eV": 3.8}, "plasmonic_quality_−ε1/ε2_at_633_nm": 0.16, "colour_CIELAB": {"L*": 85, "a*": -3, "b*": 2, "C*": 4}, "sunlight_absorbed_by_an_opaque_piece_percent": 38, "daylight_through_a_10_nm_film_percent": 23, "width_of_hyperbolic_range_eV": 0.0, "absorption_of_a_small_sphere_in_water_um2_per_um3": {"400 to 700 nm": 21, "700 to 1350 nm": 5.0}, "mean_interband_ε2_from_800_to_2500_nm": 24}, "ground_state": {"method": "r²SCAN", "program": "dft", "energy_above_hull_meV_per_atom": 52, "magnetic_order": "none"}, "notes_on_the_results": {"notes": ["The free electrons' plasma energy is 4.18 eV (3.5 across c and 5.3 along c). The plasmon is given for light polarised along c, where the crystal conducts best. That polarisation's ε₁ first rises through zero at 4.29 eV, but with an ε₂ of 3.3 that is too damped to count as a plasmon. With such a loss a zero counts only if its width is under a fifth of its energy, and this one's width is 3.02 eV. The lowest zero that is sharp, or has little loss, is the plasmon at 8.61 eV.", "Up to 8 eV, the mean ε₂ of the transitions between bands has a local peak of 28 at 1.2 eV. For light polarised along c, the ε₂ of the transitions between bands is already over 1 at 0.3 eV, the lowest energy that is looked at, so no onset is given. A clear window, in which it stays under 1 just above the plasmon, is looked for only where the plasmon lies under 5 eV.", "Between 0.5 and 5 eV, a small sphere of it in water absorbs with its most prominent peak at 3.72 eV, where its cross-section for each volume is 100 μm² per μm³ and ε is −2.8 + 2.7i for the polarisation that absorbs most. The sphere's plasmon needs ε₁ near −3.5 and a small ε₂.", "From 0.77 eV to 1.88 eV, ε₁ is negative for one polarisation and positive for another, and that is the widest of several such stretches. But to count as hyperbolic it has to be larger in size than ε₂ in both, and no such range is 0.05 eV wide. Within that stretch it comes nearest at 1.00 eV, where ε is 11 + 23i across c and −17 + 32i along c."]}, "run_times": {"this_property": ["r²SCAN single point with independent-particle optics (10 atoms, 250 k-points, 156 bands, k·p interpolation between the k-points): 95 s on 4 vCPUs (AMD EPYC)."]}}